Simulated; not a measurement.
{"material": "amorphous SiO₂/largely crystalline HfO₂ with an oxide layer of 75% In and 25% La", "family": "dipole layers between amorphous silica and largely crystalline hafnia", "design": {"dopant": "La", "codopant": "In", "share": 75}, "added_cations_1e14_per_cm2": {"In": 5.44, "La": 1.81}, "method": "Learned potentials made this structure. NEP89 quenched the two films, and PET-MAD relaxed them, and then, with every mass set to 25 u, melted the middle of the stack at 5000 K, held it at 3200 K for 4.5 ps, cooled it to 1400 K in 9 ps and then to 100 K, and relaxed it. r²SCAN at 500 eV (PAW, Γ point, dipole correction) then relaxed it for up to 12 steps, towards 0.12 eV/Å. Atoms tagged 0 stayed where the potentials put them, and those tagged 2 moved as one body. The undoped stacks' and crystalline oxides' values were calculated beforehand in the DFT code, with the same PAW files. A threshold shift is the vacuum step of a blank, which is the same stack with a layer of HfO₂, less this stack's.", "check_against_measurements": "This method missed its check: for six elements, differences between mean shifts were 0.32 V off, where 0.25 was allowed and predicting no change gives 0.44. That supports a large change's direction, and not its size. The other quantities are unchecked. No measured shift was compared for In.", "limits": "There is no silicon channel, gate metal or fixed charge, and the layer was put at the interface by hand. The potentials have no explicit long-range electrostatics. PET-MAD's energies favour large dipoles more than r²SCAN's do, so it probably exaggerates differences between layers. The slab's free faces can set its gap. The melt's height is fixed by an assumed volume for each oxide, which the added thickness mostly repeats.", "note": "This is one small glass. Its step scatters from glass to glass by 0.6 to 1.2 V, depending on the layer, so only the mean of many is a prediction. A state's shares are as the DFT code divides it among the atoms, and another division would give other shares.", "zero_of_the_shifts": "The blank only adds HfO₂ to HfO₂, which should shift nothing, yet its vacuum step lies 0.26 ± 0.05 V from that of the stack with no layer, for an unknown cause. So the zero of these shifts is unsure by about that much, and those from the blank were mostly more negative than the measured ones. This layer's mean shift is negative from the blank and positive from the stack with no layer, so the calculation doesn't show which way it moves a threshold.", "threshold_shift_of_all_cells_V": {"mean": -0.252, "standard_error": 0.069, "cells": 127, "mean_from_the_stack_with_no_layer": 0.016}, "r2SCAN": {"vacuum_step_hafnia_less_silica_eV": -0.611, "slab_gap_eV": 3.078, "highest_filled_state_shares": {"O": 0.95, "Si": 0.0, "Hf": 0.05, "In": 0.0, "La": 0.0}, "lowest_empty_state_shares": {"O": 0.56, "Si": 0.03, "Hf": 0.03, "In": 0.37, "La": 0.01}, "threshold_shift_V": -0.357, "largest_force_left_eV_per_angstrom": 0.12, "dopants": {"In": {"effective_coordination_number": 4.28, "oxygen_bond_angstrom": 2.093, "share_of_its_oxygens_on_Si": 0.35, "share_of_its_oxygens_on_Hf": 0.7}, "La": {"effective_coordination_number": 5.97, "oxygen_bond_angstrom": 2.496, "share_of_its_oxygens_on_Si": 0.2, "share_of_its_oxygens_on_Hf": 0.87}}, "Si_O_Si_bridges": 43, "oxygens_on_one_Si": 10, "O_O_bonds": 0}, "structure_from_the_learned_potentials": {"cell_angstrom": [10.5, 10.5, 29.0], "elements": "O O O Si O O Si O O Si Si Si O O Si Si O Si O Si O Si Si Si O O Si O Si O O O Si Si O O Si O O Si O O Si O O O O O O O O O O Si O Si Si O O Si O O O O O O O O Si O O O O Hf Hf O O O O O O O O Hf Hf O O Hf O O O Hf O O O O Hf Hf O O O O Hf O Hf O O O Hf O Hf Hf O O O O O Hf Hf Hf O O O Hf Hf O O Hf O Hf O O O Hf O Hf O O O O Hf O Hf O O O O O In O In La O In In O O O In O La O O In", "tags": "01101111001111000100001000001101110101111011110100001100111001111000101021211221222121121211111111222211122221221211122112212211122222112112221111111111111111111111", "positions_angstrom": [[9.99, 1.163, 5.288], [7.087, 1.128, 10.862], [2.473, 9.093, 13.276], [6.334, 0.602, 7.078], [10.387, 8.366, 9.246], [0.027, 7.911, 19.027], [7.96, 5.909, 11.63], [10.36, 9.035, 11.896], [8.33, 4.993, 7.781], [7.31, 4.896, 9.045], [0.546, 1.827, 9.181], [4.533, 8.983, 9.753], [10.352, 7.335, 14.028], [10.366, 2.898, 10.208], [10.016, 8.405, 7.669], [2.273, 7.023, 6.898], [2.165, 5.665, 6.0], [9.465, 8.205, 13.019], [5.89, 4.426, 8.364], [10.462, 2.546, 6.077], [2.137, 4.033, 8.07], [7.879, 7.685, 5.855], [2.642, 5.002, 12.006], [8.198, 4.75, 6.164], [9.816, 9.944, 7.168], [5.176, 10.099, 6.526], [4.969, 8.501, 6.748], [7.59, 0.715, 6.06], [6.278, 2.534, 10.826], [7.412, 6.12, 10.088], [8.616, 7.689, 7.292], [4.52, 7.528, 13.31], [0.083, 4.309, 10.95], [10.015, 9.485, 10.363], [2.608, 6.528, 8.423], [7.299, 3.604, 10.136], [9.007, 10.452, 5.843], [1.227, 4.186, 12.118], [3.134, 4.899, 10.447], [7.078, 10.256, 10.028], [3.168, 1.414, 11.712], [3.49, 7.952, 6.304], [3.216, 7.9, 12.402], [6.928, 5.315, 12.741], [0.11, 0.39, 9.82], [4.863, 2.306, 10.025], [8.546, 9.016, 5.091], [9.23, 4.875, 11.609], [6.987, 0.029, 8.443], [0.841, 7.789, 6.947], [8.214, 6.169, 5.321], [1.482, 3.083, 5.717], [3.58, 8.233, 10.848], [1.685, 10.118, 14.337], [6.249, 7.796, 6.01], [5.566, 3.624, 6.965], [2.15, 5.202, 9.193], [8.449, 7.344, 12.098], [2.172, 1.847, 9.305], [2.477, 4.132, 6.485], [10.492, 2.224, 7.66], [8.422, 9.521, 10.367], [5.909, 9.278, 10.549], [3.833, 10.419, 9.457], [2.308, 6.553, 12.377], [5.664, 2.043, 7.278], [4.088, 3.887, 6.337], [4.992, 8.235, 8.337], [3.49, 1.375, 10.136], [6.736, 4.058, 5.917], [0.655, 5.347, 9.829], [9.41, 3.754, 5.734], [3.623, 0.441, 21.895], [1.126, 2.047, 18.594], [2.21, 5.698, 22.38], [1.945, 9.422, 15.803], [5.076, 1.434, 19.112], [8.831, 2.199, 23.86], [8.833, 9.195, 23.861], [4.978, 6.099, 18.666], [1.095, 0.448, 22.095], [6.346, 3.95, 22.095], [0.773, 9.199, 23.907], [6.521, 5.793, 17.11], [10.127, 0.448, 23.487], [7.829, 0.592, 18.047], [2.457, 0.399, 18.098], [2.211, 9.198, 22.38], [4.638, 0.482, 16.549], [8.832, 5.7, 23.862], [5.144, 0.235, 13.694], [8.374, 4.029, 19.674], [2.874, 3.12, 17.898], [7.608, 2.202, 20.337], [7.98, 9.264, 20.21], [8.278, 6.324, 15.868], [3.734, 7.463, 19.56], [8.335, 8.294, 16.165], [8.874, 7.442, 21.902], [3.581, 9.196, 23.853], [8.875, 0.443, 21.904], [0.773, 2.199, 23.908], [1.081, 9.251, 17.849], [2.498, 9.128, 20.272], [3.135, 1.811, 16.345], [6.347, 0.45, 22.094], [3.622, 3.945, 21.897], [1.094, 3.948, 22.092], [4.875, 7.448, 23.482], [6.651, 9.444, 16.093], [7.463, 9.199, 22.388], [2.209, 2.199, 22.379], [7.569, 7.488, 17.97], [6.021, 2.198, 23.908], [4.155, 2.887, 15.11], [7.499, 5.787, 20.351], [0.157, 0.232, 19.016], [4.874, 0.447, 23.48], [10.127, 3.947, 23.486], [4.203, 1.977, 13.334], [8.081, 1.709, 14.577], [1.096, 7.447, 22.094], [6.348, 7.45, 22.096], [5.979, 0.024, 17.944], [4.875, 3.948, 23.481], [6.021, 5.698, 23.909], [6.335, 4.528, 15.391], [8.809, 0.637, 19.735], [9.603, 3.84, 14.408], [7.461, 2.199, 22.386], [3.58, 2.196, 23.85], [3.582, 5.699, 23.852], [0.774, 5.697, 23.906], [10.127, 7.447, 23.486], [6.948, 4.18, 18.25], [8.699, 7.365, 19.707], [3.624, 7.444, 21.895], [4.879, 9.242, 19.084], [9.869, 2.68, 19.199], [8.872, 3.946, 21.904], [7.462, 5.699, 22.388], [6.021, 9.2, 23.908], [3.552, 0.311, 19.828], [2.396, 2.043, 20.242], [2.537, 7.749, 17.982], [1.036, 5.325, 16.638], [5.188, 6.782, 15.894], [0.211, 0.15, 14.041], [10.196, 5.65, 15.219], [0.962, 1.932, 16.53], [7.048, 0.039, 14.209], [4.278, 8.814, 15.423], [2.529, 5.79, 20.063], [5.142, 5.626, 14.067], [10.126, 1.892, 14.976], [9.711, 5.486, 19.248], [8.41, 8.999, 14.051], [2.635, 0.97, 14.43], [1.069, 6.051, 18.511], [5.995, 2.761, 12.447], [4.403, 3.875, 19.476], [3.769, 4.393, 12.985], [9.953, 9.119, 16.714], [7.541, 3.642, 13.981]]}, "structure_after_r2SCAN": {"cell_angstrom": [10.5, 10.5, 29.0], "elements": "O O O Si O O Si O O Si Si Si O O Si Si O Si O Si O Si Si Si O O Si O Si O O O Si Si O O Si O O Si O O Si O O O O O O O O O O Si O Si Si O O Si O O O O O O O O Si O O O O Hf Hf O O O O O O O O Hf Hf O O Hf O O O Hf O O O O Hf Hf O O O O Hf O Hf O O O Hf O Hf Hf O O O O O Hf Hf Hf O O O Hf Hf O O Hf O Hf O O O Hf O Hf O O O O Hf O Hf O O O O O In O In La O In In O O O In O La O O In", "tags": "01101111001111000100001000001101110101111011110100001100111001111000101021211221222121121211111111222211122221221211122112212211122222112112221111111111111111111111", "positions_angstrom": [[9.99, 1.163, 5.288], [7.172, 1.1, 10.856], [2.679, 9.207, 13.105], [6.334, 0.602, 7.078], [10.421, 8.32, 9.219], [0.624, 8.115, 18.782], [8.127, 5.909, 11.594], [10.659, 9.098, 11.76], [8.33, 4.993, 7.781], [7.31, 4.896, 9.045], [0.701, 1.819, 9.102], [4.648, 8.974, 9.76], [10.472, 7.665, 14.116], [10.597, 2.827, 10.225], [10.016, 8.405, 7.669], [2.273, 7.023, 6.898], [2.165, 5.665, 6.0], [9.721, 8.31, 12.84], [5.89, 4.426, 8.364], [10.462, 2.546, 6.077], [2.137, 4.033, 8.07], [7.879, 7.685, 5.855], [2.69, 5.063, 11.974], [8.198, 4.75, 6.164], [9.816, 9.944, 7.168], [5.176, 10.099, 6.526], [4.969, 8.501, 6.748], [7.59, 0.715, 6.06], [6.432, 2.536, 10.731], [7.452, 6.095, 10.103], [8.616, 7.689, 7.292], [4.596, 7.481, 13.255], [0.158, 4.259, 10.947], [10.17, 9.515, 10.276], [2.608, 6.528, 8.423], [7.456, 3.527, 9.966], [9.007, 10.452, 5.843], [1.276, 4.256, 12.14], [3.142, 4.904, 10.41], [7.181, 10.233, 10.015], [3.152, 1.548, 11.567], [3.49, 7.952, 6.304], [3.327, 7.909, 12.346], [7.096, 5.481, 12.753], [0.296, 0.36, 9.676], [4.991, 2.305, 9.982], [8.546, 9.016, 5.091], [9.235, 4.691, 11.563], [6.987, 0.029, 8.443], [0.841, 7.789, 6.947], [8.214, 6.169, 5.321], [1.482, 3.083, 5.717], [3.69, 8.18, 10.787], [1.973, 10.294, 14.137], [6.249, 7.796, 6.01], [5.566, 3.624, 6.965], [2.142, 5.209, 9.182], [8.934, 7.236, 11.93], [2.331, 1.795, 9.081], [2.477, 4.132, 6.485], [10.492, 2.224, 7.66], [8.576, 9.592, 10.365], [6.06, 9.196, 10.523], [3.993, 10.424, 9.479], [2.33, 6.617, 12.326], [5.664, 2.043, 7.278], [4.088, 3.887, 6.337], [4.992, 8.235, 8.337], [3.591, 1.405, 10.038], [6.736, 4.058, 5.917], [0.649, 5.336, 9.823], [9.41, 3.754, 5.734], [4.177, 0.748, 21.496], [1.628, 2.315, 18.29], [2.764, 6.005, 21.981], [2.261, 9.622, 15.597], [5.604, 1.68, 18.644], [9.385, 2.506, 23.461], [9.387, 9.502, 23.462], [5.496, 6.368, 18.434], [1.649, 0.756, 21.696], [6.9, 4.257, 21.696], [1.327, 9.506, 23.508], [6.984, 6.048, 16.892], [10.681, 0.755, 23.088], [8.342, 0.916, 17.62], [2.959, 0.66, 17.763], [2.765, 9.505, 21.982], [5.095, 0.609, 16.183], [9.386, 6.007, 23.463], [5.367, 0.336, 13.302], [8.9, 4.32, 19.306], [3.35, 3.38, 17.525], [8.105, 2.494, 19.947], [8.478, 9.569, 19.795], [8.684, 6.437, 15.639], [4.253, 7.748, 19.235], [8.863, 8.456, 15.734], [9.428, 7.75, 21.504], [4.135, 9.503, 23.454], [9.429, 0.75, 21.505], [1.326, 2.506, 23.509], [1.541, 9.504, 17.609], [3.01, 9.428, 19.872], [3.582, 1.971, 16.067], [6.901, 0.758, 21.696], [4.176, 4.252, 21.498], [1.648, 4.255, 21.693], [5.428, 7.755, 23.083], [7.102, 9.574, 15.766], [8.017, 9.506, 21.989], [2.763, 2.506, 21.981], [8.05, 7.782, 17.609], [6.574, 2.505, 23.51], [4.625, 3.002, 14.801], [8.082, 6.106, 19.96], [0.665, 0.517, 18.73], [5.428, 0.754, 23.082], [10.681, 4.254, 23.087], [4.424, 2.082, 13.052], [8.355, 1.836, 14.338], [1.65, 7.754, 21.695], [6.902, 7.757, 21.698], [6.528, 0.213, 17.529], [5.428, 4.255, 23.082], [6.575, 6.005, 23.51], [6.63, 4.644, 15.341], [9.287, 0.941, 19.331], [9.883, 3.967, 14.392], [8.015, 2.506, 21.988], [4.134, 2.503, 23.452], [4.135, 6.006, 23.453], [1.328, 6.004, 23.508], [10.681, 7.754, 23.087], [7.368, 4.408, 18.008], [9.217, 7.672, 19.286], [4.178, 7.751, 21.497], [5.414, 9.486, 18.729], [10.384, 2.96, 18.878], [9.426, 4.254, 21.505], [8.016, 6.006, 21.99], [6.575, 9.507, 23.509], [4.117, 0.586, 19.439], [2.977, 2.337, 19.867], [3.11, 8.042, 17.603], [1.72, 5.719, 16.191], [5.541, 6.904, 15.724], [0.494, 0.309, 13.859], [10.594, 5.759, 15.068], [1.38, 2.162, 16.26], [7.244, 0.22, 13.927], [4.548, 8.867, 15.312], [3.025, 6.077, 19.702], [5.26, 5.579, 14.051], [10.388, 1.997, 14.848], [10.159, 5.751, 18.605], [8.584, 9.171, 13.648], [2.936, 1.134, 14.22], [1.626, 6.29, 18.124], [6.21, 2.927, 12.3], [4.942, 4.101, 19.112], [3.864, 4.464, 12.88], [10.32, 9.355, 16.563], [7.83, 3.801, 13.927]]}, "run_times": ["melt and quench of 2 cells with the learned potential PET-MAD, 64 runs (164 atoms): 2,007 to 5,425 s each on 4 vCPUs (AMD EPYC, Intel Xeon).", "r²SCAN relaxation, 127 runs (164 atoms): 134 to 1,088 s each on 16 vCPUs (AMD EPYC, Intel Xeon).", "HSE06 single point, 4 runs (164 atoms): 428 to 749 s each on 16 vCPUs (AMD EPYC)."]}